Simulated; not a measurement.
{"formula": "Th6PdSb2", "space_group": "P-62m", "property": "Mössbauer parameters", "of": {"nucleus": "121Sb"}, "method": {"name": "r²SCAN+rVV10", "program": "dft", "known_error": "In our tests its isomer shifts missed 16 measured ones by 0.5 mm/s on average, and its quadrupole couplings missed 83 measured ones of various elements, three of them Sb's, by 10% in the median."}, "notes": ["The parameters are for atoms at rest. Velocities are for the γ ray of 37.13 keV. The coupling is eQVzz, for the ground level's tabulated quadrupole moment Q of −543 mb (Stone, IAEA, INDC(NDS)-0833, 2021).", "The isomer shift is against InSb, from the density at the nucleus by a straight line that is fitted to the measured shifts of 16 sites. In our tests that line put InSb itself at +0.47 mm/s, and not at zero. How well it ranks similar crystals hasn't been tested.", "Spin–orbit coupling is left out, which can move the gradients at and beside Th and Sb. In our tests it moved some heavy elements' by next to nothing, and Bi's in Bi₂Se₃ by over half."], "structure": {"cell": {"a": 8.728, "c": 3.962}, "sites": [["Th", "3f", 0.4193, 0, 0], ["Th", "3g", 0.749, 0, 0.5], ["Pd", "1a", 0, 0, 0], ["Sb", "2d", "1/3", "2/3", 0.5]], "relaxed_in": "r²SCAN+rVV10", "starting_structure": "a calculated one from the Open Quantum Materials Database"}, "values": {"sites": {"Sb": {"isomer_shift_mm_per_s": 1.42, "quadrupole_coupling_mm_per_s": 0.8, "Vzz_1e21_V_per_m2": -1.82, "asymmetry": 0, "Vzz_axis": "along c"}}}, "ground_state": {"method": "r²SCAN+rVV10", "program": "dft", "energy_above_hull_meV_per_atom": 0, "magnetic_order": "none"}, "notes_on_the_results": {"notes": ["By Löwdin's projections, Sb's valence shell holds 1.45 s and 3.53 p electrons, of which the p orbital along the axis of Vzz holds 1.20 electrons, and the two across it 1.17 each on average. These counts move charge from anions to cations, so they compare only between sites with like neighbours, and to about 0.03 electron. In our tests an imbalance of under 0.2 electron followed the gradient poorly. In a few test crystals an s electron was worth about −19 mm/s of shift, and a p electron +1."]}, "run_times": {"this_property": ["r²SCAN+rVV10 single point with electric field gradients, 2 runs (9 atoms): 11 s (1,024 k-points) and 16 s (2,100 k-points) on 16 vCPUs (AMD EPYC).", "r²SCAN+rVV10 single point (9 atoms, 468 k-points): 29 s on 4 vCPUs (AMD EPYC).", "Together these used 9.1 vCPU-minutes."]}}